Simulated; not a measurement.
{"property": "adsorption energy", "adsorbate": "MeNH2", "adsorbate_name": "methylamine", "adsorbate_formula": "CH5N", "surface": "bare α-Al₂O₃(0001)", "series": ["Adsorption of ammonia and the methylamines on bare α-Al₂O₃(0001), changing the number of methyl groups", "Adsorption of ammonia and the primary amines, RNH2, on bare α-Al₂O₃(0001), changing the group R", "Adsorption of MeNH2 on bare oxides, changing the oxide", "Adsorption of MeNH2 on α-Al₂O₃(0001), changing how the surface is ended"], "definition": "The energy of the slab with one adsorbate, less those of the relaxed clean slab and the free adsorbate, so that a negative one means binding. It has no zero-point, thermal or spin–orbit term.", "method": "Plane-wave PAW DFT, with a dipole correction and Gaussian smearing of 0.01 eV, extrapolated to none. r²SCAN+rVV10 relaxed the slabs at a cutoff of 570 eV with the Γ point. rev-vdW-DF2, RPBE-D3, HSE06-D3 and ωB97M-V are self-consistent single points on those structures, at 510 eV (570 for ωB97M-V). D3 is the dftd3 library's, with zero damping for RPBE and Becke–Johnson damping for HSE06. The free adsorbate is in a box, at Γ. The DFT code's cutoffs are the middle of a smooth edge, and its single points have its search for lower electronic states. The slab's runs have no spin, and that with the adsorbate was tested for a magnetic state.", "slab": "The slab was cut from the bulk crystal, with 4 Al–O₃–Al layers, of which the lowest is held. Its back is bare and relaxed. Its cell has 56 Al and 84 O, and one adsorbate on one side, which is 0.73 per nm².", "search": "The learned potential PET-MAD with D3 proposed poses from 80 starts and 48 further moves. DFT took a few steps in 7 trials, and went on to relax 3. The search was for the whole molecule, and didn't look for its reactions, whose products may lie much lower. Starts were put in contact, so a barrier may lie between the gas and a structure here.", "known_errors": "Against 25 measured energies of small molecules on bare MgO, TiO₂ and ZnO, r²SCAN+rVV10 passed our check. It missed them by 0.12 eV on average (20% of their mean), always binding too strongly, and changes between like cases by 0.08 eV (23%). The other methods' errors in the energies were 9% in rev-vdW-DF2, 17% in RPBE-D3, 24% in HSE06-D3 and 19% in ωB97M-V. In 76 adsorptions of molecules on silicon and, less often, its oxide and nitride, mostly weak ones, the mean differences from our values corrected to CCSD(T) were 8% (0.05 eV) for r²SCAN+rVV10, 10% for rev-vdW-DF2, 12% for ωB97M-V, 15% for RPBE-D3 and 17% for HSE06-D3. In 70 random cases, two searches that were at least as thorough as this one differed by over 0.05 eV in five (by up to 1.2 eV, or about 50%), and in a sixth only one of them found a minimum with the molecule whole. So a lower structure is missed in a few per cent or more. In 25 cases, 1.3 to 2 times the area moved the energy by 0.02 eV on average (1%), and 0.19 at most. In 27 cases on nine crystalline faces, a slab half as thick again moved it by 0.01 eV on average (1%) and 0.08 at most, but on rutile TiO₂(110) the thickness moved it by up to 0.3 eV (12%).", "adsorption_energy_eV": {"r²SCAN+rVV10": -2.05, "rev-vdW-DF2": -1.89, "RPBE-D3": -1.81, "HSE06-D3": -2.08, "ωB97M-V": -2.02}, "agreement": "The 5 functionals agree on the sign. They span 0.27 eV, or 13% of r²SCAN+rVV10's value.", "log10_of_the_desorption_rate_per_s": {"about": "Only an estimate, which takes the binding energy for the barrier. Its prefactor of 1e15 per second is assumed, and could be off by two or three powers of ten. Each 0.1 eV of error in the energy is about another, and r²SCAN+rVV10 mostly binds too strongly, so the true rate is probably higher, and may lie outside the range. A reaction may come first.", "150 °C": {"r²SCAN+rVV10": -9, "range_over_the_functionals": [-10, -7]}, "300 °C": {"r²SCAN+rVV10": -3, "range_over_the_functionals": [-3, -1]}}, "in_r²SCAN+rVV10": {"geometry": {"about": "A bond here is a distance within 0.4 Å of the sum of two covalent radii, or 0.3 Å with H.", "binding": "Its N is bonded to 1 Al of the surface.", "bonds_to_the_surface": {"adsorbate N (which had bonds to 1 C and 2 H) to surface Al (which had bonds to 3 O)": {"ang": [1.96], "bond_index_ICOBI": [0.42]}}, "height_of_its_lowest_N_over_the_outermost_Al_and_O_ang": 2.37, "its_most_changed_bonds_free_and_adsorbed_ang": {"C–N": [[1.462, 1.486]], "C–H": [[1.098, 1.088], [1.09, 1.088], [1.09, 1.09]], "N–H": [[1.012, 1.017], [1.012, 1.017]]}, "angles_free_and_adsorbed_deg": {"at its bonded N": [[106.2, 110.2, 110.2], [106.7, 110.6, 110.6]]}, "largest_move_in_the_slab_but_for_H_ang": {"Al": 0.3}, "shortest_distance_to_its_periodic_images_ang": 9.65}, "parts_of_the_energy_eV": {"straining_the_slab": 0.3, "straining_the_adsorbate": 0.03, "joining_the_two_in_those_shapes": -2.38}, "rVV10's_term_within_the_whole_eV": -0.19, "bader_charges_e": {"net_on_the_adsorbate's_atoms": 0.04, "at_its_closest_bonds_before_and_after": {"adsorbate N (which had bonds to 1 C and 2 H)": [-1.03, -1.22], "surface Al (which had bonds to 3 O)": [2.55, 2.57]}}, "dipole_of_the_free_adsorbate_debye": 1.31, "shift_of_the_vacuum_level_on_adsorption_eV": -0.78, "structure": {"about": "In Å, from the slab's nearest atom, with z along the outward normal.", "cell_ang": [[12.576, 0.0, 0.0], [-6.288, 10.891, 0.0], [0.0, 0.0, 24.0]], "adsorbate": ["C 1.06 0.94 2.49", "N 0.01 0.03 1.96", "H 2.03 0.58 2.13", "H 0.90 1.93 2.07", "H 1.05 0.98 3.58", "H 0.16 -0.92 2.30", "H -0.91 0.32 2.28"], "nearest_atoms_of_the_slab": ["Al 0.00 0.00 0.00", "O -0.26 1.63 -0.46", "O 2.29 2.04 -0.43", "O 1.55 -0.58 -0.46", "O -1.28 -1.05 -0.46", "O 0.68 4.07 -0.43", "O 4.21 0.11 -0.44", "O -2.90 0.97 -0.42", "O 0.62 -3.00 -0.42", "Al 2.67 0.52 -1.30", "Al 0.89 2.57 -1.58", "Al 3.60 3.12 -0.38"]}}, "orbital_levels_from_the_vacuum_eV": {"about": "A thin slab's edges differ from a thick crystal's, and may be those of either face. An empty level within 1.2 eV of the vacuum is left out.", "r²SCAN+rVV10": {"clean_slab_over_the_whole_zone": {"highest_filled": -6.63, "lowest_empty": -1.29}, "free_adsorbate": {"highest_filled": -5.67}, "with_the_adsorbate_on_the_mesh": {"highest_filled": -5.81, "shares_of_those_on_the_adsorbate": [0.0]}}, "HSE06": {"clean_slab_over_the_whole_zone": {"highest_filled": -7.37}, "free_adsorbate": {"highest_filled": -6.5}, "with_the_adsorbate_on_the_mesh": {"highest_filled": -6.56, "shares_of_those_on_the_adsorbate": [0.0]}}}, "runs_below": "They are those on the slab with its adsorbate, and any that ran out of memory. The references' had like inputs, and are left out with their warnings. The first steps were stopped after six on purpose, which the DFT code can call a failure.", "run_times": ["search for poses with the learned potential PET-MAD-S 1.6.0 and D3 (147 atoms): 974 s on 16 vCPUs (AMD EPYC).", "r²SCAN+rVV10 first steps from several poses in the DFT code, 2 runs (147 atoms): 169 to 250 s each on 8 vCPUs (AMD EPYC).", "r²SCAN+rVV10 relaxation, 3 runs (147 atoms): 49 to 257 s each on 8 vCPUs (Intel Xeon).", "r²SCAN+rVV10 single point (147 atoms): 261 s on 8 vCPUs (AMD EPYC).", "rev-vdW-DF2 and RPBE single points (147 atoms): 28 s on 8 vCPUs (AMD EPYC).", "HSE06 single point (147 atoms): 17 s on one H200.", "ωB97M-V single point (147 atoms): 15 s on one H200."]}